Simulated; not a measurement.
{"formula": "PdAu2Ga8", "space_group": "C2/m", "property": "Mössbauer parameters", "of": {"nucleus": "197Au"}, "method": {"name": "r²SCAN", "program": "dft", "known_error": "Those of linear gold(I) were 11 to 38% too small, and those of square-planar gold(III) up to 1.9 mm/s off, most of all where the measured one is near zero."}, "notes": ["Spin–orbit coupling is left out, which can move the gradients at and beside Au. In our tests it moved some heavy elements' by next to nothing, and Bi's in Bi₂Se₃ by over half.", "Where the asymmetry is near 1, the signs and Vzz's axis say little.", "The line was fitted to shifts from −1.47 to +2.45 mm/s, so one outside that range may be further off."], "structure": {"cell": {"a": 19.138, "b": 3.887, "c": 5.408, "beta": 104.1}, "sites": [["Pd", "2a", 0, 0, 0], ["Au", "4i", 0.3271, 0, 0.3224], ["Ga", "4i", 0.0981, 0, 0.4089], ["Ga", "4i", 0.1378, 0, 0.9709], ["Ga", "4i", 0.2774, 0, 0.7397], ["Ga", "4i", 0.4708, 0, 0.2648]], "relaxed_in": "r²SCAN", "starting_structure": "a calculated one from the Alexandria database"}, "values": {"sites": {"Au": {"isomer_shift_mm_per_s": null, "quadrupole_splitting_mm_per_s": 0.78, "Vzz_1e21_V_per_m2": 6.35, "asymmetry": 0.99}}}, "ground_state": {"method": "r²SCAN", "program": "dft", "energy_above_hull_meV_per_atom": 93, "magnetic_order": "none"}, "notes_on_the_results": {"notes": ["The parameters are for atoms at rest. Velocities are for the γ ray of 77.3 keV. The splitting has the sign of eQVzz, for the ground level's tabulated quadrupole moment Q of +547 mb (Stone, IAEA, INDC(NDS)-0833, 2021).", "At Au the isomer shift comes out as +3.88 mm/s.", "At Au, a coarser mesh of k-points changes the quadrupole splitting by 0.03 mm/s.", "At Au the asymmetry is so near 1 that the quadrupole splitting and Vzz have no sign.", "By Löwdin's projections in the DFT code, Au's d orbitals hold 9.51 electrons, and dxy + dx²−y² − (dxz + dyz)/2 − dz² is −0.04, with z along the axis of Vzz. These counts move charge from anions to cations, so they compare only between sites with like neighbours, and to about 0.03 electron. A positive imbalance makes Vzz more positive, but uneven p orbitals, which aren't counted, often outweigh it.", "The isomer shift is against a source in Pt, from the density at the nucleus by a straight line that is fitted to the measured shifts of 12 sites. It misses those by nearly a fifth of their range, so the shift isn't given as a value."]}, "run_times": {"this_property": ["r²SCAN single point with electric field gradients (11 atoms, 960 k-points): 82 s on 4 vCPUs (Intel Xeon).", "r²SCAN single point with electric field gradients on a coarser k-mesh as a check (11 atoms, 480 k-points): 40 s on 4 vCPUs (Intel Xeon).", "r²SCAN single point (11 atoms, 480 k-points): 10 s on 16 vCPUs (AMD EPYC).", "Together these used 11 vCPU-minutes."]}}